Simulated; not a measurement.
{"formula": "TaMnNiPt", "space_group": "Pmmm", "property": "Bader charges", "method": {"name": "r²SCAN, with Bader's analysis of the density", "program": "our DFT code", "known_error": "In our tests on over 100 crystals, our DFT code's and VASP's mean charges of an element differed by 0.01 e in the median, and by about 0.3 e at most, in perchlorates, where our DFT code's match a calculation with all the electrons."}, "notes": ["A Bader charge is not an oxidation state: in a salt it's usually smaller, and in an alloy it also counts how the atoms share the space.", "Our own script averages the atoms' charges, and gives any maximum of the density on a bond between two like atoms of a non-metal or metalloid to those atoms.", "Electrons between the atoms, as in an electride, count as an atom's unless the density has a maximum there.", "The values leave out spin–orbit coupling.", "The remaining notes are on the crystal's structure and ground state.", "r²SCAN can give a metal moments that are too large, or that the real one lacks, and can choose the wrong order."], "values": {"mean_charges_e": {"Ta": 1.25, "Mn": 0.39, "Ni": -0.29, "Pt": -1.35}, "mean_basin_volumes_Å3": {"Ta": 13.2, "Mn": 11.0, "Ni": 12.0, "Pt": 19.0}}, "structure": {"cell": {"a": 3.695, "b": 3.816, "c": 3.913}, "sites": [["Ta", "1a", 0, 0, 0], ["Mn", "1f", 0.5, 0.5, 0], ["Ni", "1d", 0.5, 0, 0.5], ["Pt", "1g", 0, 0.5, 0.5]], "relaxed_in": "r²SCAN", "starting_structure": "a calculated one from the Alexandria database"}, "ground_state": {"method": "r²SCAN", "program": "our DFT code", "energy_above_hull_meV_per_atom": 93, "magnetic_order": "ferrimagnetic"}, "run_times": {"this_property": ["Our DFT code, r²SCAN single point with Bader charges (4 atoms, 3,744 k-points, spin-polarised): 41 s on 16 vCPUs (AMD EPYC)."]}}